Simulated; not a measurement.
{"formula": "Ti2InN", "space_group": "P6_3/mmc", "property": "electric field gradients and quadrupole couplings", "method": {"name": "r²SCAN", "program": "dft", "known_error": "In our tests on 74 crystals, 83 quadrupole couplings of various elements lay typically 10% from the measured ones, and within 25% four times in five, though small ones can be far off."}, "notes": ["The gradients are for atoms at rest. Vzz is the tensor's principal value of largest size. A coupling is the size of eQVzz/h, for the isotope's tabulated quadrupole moment Q (Stone, IAEA, INDC(NDS)-0833, 2021).", "Spin–orbit coupling is left out, which can move the gradients at and beside In. In our tests it moved some heavy elements' by next to nothing, and Bi's in Bi₂Se₃ by over half."], "caution": "Some of these results are doubtful; see the notes after them.", "values": {"sites": {"Ti": {"Vzz_1e21_V_per_m2": 1.52, "asymmetry": 0.0, "isotope": "49Ti", "quadrupole_coupling_size_MHz": 9.09, "highest_NQR_line_MHz": 1.95}, "In": {"Vzz_1e21_V_per_m2": -22.1, "asymmetry": 0.0, "Vzz_axis": "along c", "isotope": "115In", "quadrupole_coupling_size_MHz": 413, "highest_NQR_line_MHz": 68.8}, "N": {"Vzz_1e21_V_per_m2": -0.04, "asymmetry": 0.0, "isotope": "14N", "quadrupole_coupling_size_MHz": 0.021, "highest_NQR_line_MHz": 0.016}}}, "structure": {"cell": {"a": 3.072, "c": 14.001}, "sites": [["Ti", "4f", "1/3", "2/3", 0.5795], ["In", "2c", "1/3", "2/3", 0.25], ["N", "2a", 0, 0, 0]], "relaxed_in": "r²SCAN", "starting_structure": "a calculated one from the Materials Project"}, "ground_state": {"method": "r²SCAN", "program": "dft", "energy_above_hull_meV_per_atom": 0, "magnetic_order": "none"}, "notes_on_the_results": {"notes": ["By Löwdin's projections, In's p orbital along the axis of Vzz holds 1.09 electrons, and the two across it 0.67 each on average. These counts move charge from anions to cations, so they compare only between sites with like neighbours, and to about 0.03 electron. They can explain a change of tens of percent in a gradient, but no smaller one.", "At Ti and N, a coarser mesh of k-points may change the gradient by up to a quarter, or by 0.04 × 10²¹ V/m² where it is small."]}, "run_times": {"this_property": ["r²SCAN single point with electric field gradients (8 atoms, 4,374 k-points): 6 s on 16 vCPUs (AMD EPYC).", "r²SCAN single point with electric field gradients (8 atoms, 2,205 k-points): 27 s on 4 vCPUs (Intel Xeon).", "r²SCAN single point (8 atoms, 1,024 k-points): 9 s on 4 vCPUs (AMD EPYC).", "Together these used 4.0 vCPU-minutes."]}}